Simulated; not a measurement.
{"formula": "Ag2BiAlSe4", "space_group": "Pmn2_1", "property": "refractive index and optical absorption", "method": {"name": "r²SCAN+rVV10 by independent particles, moved to HSE06's gap, without excitons, local fields, phonons or spin–orbit coupling", "program": "dft", "known_error": "In our tests on 54 crystals with direct gaps over 1.2 eV, it missed the refractive index measured below the gap by 3% on average, while Abbe numbers were about a quarter too high, and absorption near the edge was often only half the measured."}, "notes": ["If p, d or f levels of Bi form a band edge, spin–orbit coupling mixes them, which can brighten a weak or forbidden transition, though not one that parity forbids, and can shrink the spread between polarisations.", "The onsets share the error of HSE06's gap. In our tests on 56 compounds of Tl, Pb or Bi, HSE06 without spin–orbit coupling missed the measured gap by 0.5 eV on average, and was usually too wide.", "Coordinates of k are in the reciprocal axes of the conventional cell.", "The remaining notes are on the crystal's structure and ground state.", "r²SCAN+rVV10 puts Cu's and Ag's filled d levels too high, so such a compound's gap is typically 0.6 to 1.1 eV too narrow, and can close.", "With spin–orbit coupling a gap in r²SCAN+rVV10 is usually too narrow, so it needn't be nearer the real one than the gap without."], "caution": "Some of these results are doubtful; see the notes after them.", "structure": {"cell": {"a": 9.339, "b": 6.936, "c": 6.619}, "sites": [["Ag", "4b", 0.2531, 0.1942, 0], ["Bi", "2a", 0, 0.2884, 0.4746], ["Al", "2a", 0, 0.6617, 0.9967], ["Se", "2a", 0, 0.3329, 0.8878], ["Se", "2a", 0, 0.6659, 0.3635], ["Se", "4b", 0.2088, 0.8247, 0.8923]], "relaxed_in": "r²SCAN+rVV10", "starting_structure": "a calculated one from the Alexandria database"}, "values": {"refractive_index_at_long_wavelengths": 2.83, "electronic_permittivity": 8.01, "refractive_index_at_589_nm": 3.49, "refractive_index_at_589_nm_by_polarisation": {"along a": 3.95, "along b": 3.01, "along c": 3.45}, "birefringence_at_long_wavelengths": 0.45, "birefringence_at_589_nm": 0.937, "abbe_number": null, "onset_of_direct_absorption_at_1_per_μm_eV": 1.99, "onset_above_band_gap_eV": 0.53, "onset_of_direct_absorption_at_10_per_μm_eV": 2.32, "direct_absorption_at_589_nm_per_μm": 3.7, "efficiency_of_an_ideal_solar_cell_0.5_μm_thick_by_direct_absorption_percent": 16.1}, "ground_state": {"method": "r²SCAN+rVV10", "program": "dft", "energy_above_hull_meV_per_atom": 83, "magnetic_order": "none"}, "notes_on_the_results": {"notes": ["Every transition is moved up by 0.55 eV, which makes the least direct gap 1.84 eV, as in HSE06. The band gap in HSE06 is 1.46 eV, and without phonons nothing is absorbed between the two.", "The transition across r²SCAN+rVV10's least direct gap, at a point near k = (0.01, 0.5, 0.41), is forbidden or nearly so: its Kane energy 2|p|²/m is under 0.01 eV. The first transition at that point whose mean Kane energy is 1 eV or more lies 1.93 eV higher.", "Some polarisation reaches 1 per μm at 1.95 eV, and at 2.15 eV all of them do, a spread of 0.20 eV. By axis, it is first reached at 1.95 eV along a, 2.15 eV along b and 2.11 eV along c.", "Up to 9 eV, the mean ε₂, smoothed by 0.1 eV, has peaks of 10 at 3.0 eV and 8.4 at 5.3 eV.", "Light of 589 nm lies above the direct gap, so the index there is the real part of a complex one, which we haven't tested and which can change fast with the wavelength. The mean index rises by 0.3630 from 656 to 486 nm, for an Abbe number of 6.9, which doesn't count, since the crystal absorbs at or near those wavelengths.", "Sunlight (AM1.5G) offers 30.3 mA/cm² above the band gap of 1.46 eV, of which a film 500 nm thick on a mirror, with no reflection at its front, absorbs 15.3 by direct transitions. With only the radiative loss of a perfect absorber with that gap, a film's efficiency would be 16.1%. With so indirect a gap a real film also absorbs with a phonon's help, as silicon does, and could be far more efficient.", "Spin–orbit coupling, which is left out, narrows the least direct gap by 0.46 eV, and may move the onsets by as much. The absorption at 589 nm could then be much stronger. A solar cell's efficiency could be far from this one."]}, "run_times": {"this_property": ["HSE06 single point with band energies (16 atoms, 32 k-points, bands at 3 k-points): 46 s on 32 vCPUs (AMD EPYC).", "r²SCAN+rVV10 single point with independent-particle optics (16 atoms, 36 k-points, 18-point k-mesh for the optics, 197 bands, k·p interpolation between the k-points): 1.8 min on 4 vCPUs (AMD EPYC).", "r²SCAN+rVV10 single point with independent-particle optics (16 atoms, 36 k-points, 1 k-point for the optics, 25 empty bands): 61 s on 4 vCPUs (AMD EPYC).", "Together these used 36 vCPU-minutes."]}}